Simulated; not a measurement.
{"formula": "FrTlCl3", "space_group": "Fm-3m", "property": "relaxed structure and formation energy", "method": {"name": "r²SCAN+rVV10", "program": "our DFT code", "known_error": "On compounds with a large volume per atom in our tests, it missed measured formation enthalpies by 0.06 eV per atom and volumes by 1.7% on average."}, "notes": ["A learned potential took the relaxation's first steps, and DFT finished it. No distortion of lower symmetry was looked for, except any that an order of spins or orbitals brings, so the crystal may be unstable against one.", "The values with spin–orbit coupling rest on a further run, with no atom moved. All the others leave it out. In our tests on six compounds, our DFT code and VASP differed by 0.01 eV per atom on average in the coupling's effect on the formation energy.", "The hull is built from a list of measured and predicted phases of these elements, in the same method. Most of those were relaxed by a learned potential and then loosely by DFT, which in a few left the potential's cell as it was.", "A label such as Tl1 counts that element's sites, in the structure's order.", "The formation energy is relative to bcc Fr (a calculated form, as the solid has never been made), hcp Tl and Cl₂ molecules.", "Nearly all the compounds of Fr from which the hull is built are copies of like elements' compounds, so a missing competing phase is likelier than usual.", "Francium has no stable isotope, so this crystal is radioactive.", "The gap of a halide in r²SCAN+rVV10 is typically 25 to 35% too narrow, by our tests."], "caution": "Some of these results are doubtful; see the notes after them.", "values": {"formation_energy_eV_per_atom": -1.604, "energy_above_hull_meV_per_atom": 5, "band_gap_eV": 1.12, "gap_is_direct": false, "least_direct_gap_eV": 1.71, "density_g_per_cm3": 5.21, "volume_Å3_per_atom": 34.05, "magnetic_order": "none", "formation_energy_with_spin_orbit_eV_per_atom": -1.578, "band_gap_with_spin_orbit_eV": 1.09, "least_direct_gap_with_spin_orbit_eV": 1.71, "dimensions_of_bonding": 3, "is_polar": false, "nearest_neighbours_Å": {"Tl–Cl": 2.6, "Fr–Cl": 3.92}, "neighbours": {"Fr": "12 Cl at 3.92 Å [FrCl₁₂ cuboctahedron]", "Tl1": "6 Cl at 2.60 Å [TlCl₆ octahedron]", "Tl2": "6 Cl at 2.94 Å [TlCl₆ octahedron]", "Cl": "2 Tl at 2.60 and 2.94 Å (180° apart) and 4 Fr at 3.92 Å"}, "lowest_mixture_of_other_formulas": [{"formula": "Fr2TlCl5", "space_group": "Pnma", "share_of_atoms": 0.8, "formation_energy_eV_per_atom": -1.708, "structure_is_by_analogy": true}, {"formula": "TlCl", "space_group": "Pm-3m", "share_of_atoms": 0.2, "formation_energy_eV_per_atom": -1.214, "structure_is_from": "the Materials Project"}], "energy_above_that_mixture_meV_per_atom": 5}, "structure": {"cell": {"a": 11.085}, "sites": [["Fr", "8c", 0.25, 0.25, 0.25], ["Tl", "4a", 0, 0, 0], ["Tl", "4b", 0.5, 0.5, 0.5], ["Cl", "24e", 0.2344, 0, 0]], "relaxed_in": "r²SCAN+rVV10", "before_relaxation": {"source": "a guess, made by putting other elements into another crystal's structure, with its cell estimated from like compounds, by learned potentials and a fit to DFT's volumes", "space_group": "Fm-3m", "cell": {"a": 11.232}, "sites": [["Fr", "8c", 0.25, 0.25, 0.25], ["Tl", "4a", 0, 0, 0], ["Tl", "4b", 0.5, 0.5, 0.5], ["Cl", "24e", 0.2354, 0, 0]]}}, "notes_on_the_results": {"notes": ["Through its 6 Cl, each Tl shares corners with 6 Tl (Tl–Cl–Tl 180°). That count leaves out Fr.", "Another structure of this formula, one built by analogy with a form of CsTlCl₃, in space group R-3, is level with the crystal, and has nearly the same volume.", "The relaxed crystal is itself among the listed phases, one built by analogy with a form of CsTlCl₃.", "No moments survive from a start with parallel spins.", "The band gap is indirect, from X to L. The least direct gap lies at W."]}, "run_times": {"relaxation_and_ground_state": ["The learned potential PET-MAD, first guess at the structure, which DFT may not use (10 atoms): 13 s on 4 vCPUs (AMD EPYC).", "Our DFT code, r²SCAN+rVV10 single point, 2 runs (10 atoms): 23 s (16 k-points) and 33 s (3×3×3 k-mesh, spin-polarised) on 4 vCPUs (Intel Xeon).", "Our DFT code, r²SCAN+rVV10 relaxation (10 atoms, 3×3×3 k-mesh, 6 steps): 1.9 min on 4 vCPUs (Intel Xeon).", "Our DFT code, r²SCAN+rVV10 relaxation (10 atoms, 5×5×5 k-mesh, 2 steps): 16 s on 16 vCPUs (Intel Xeon).", "Our DFT code, r²SCAN+rVV10 single point with band energies, 3 runs (10 atoms, 3×3×3 k-mesh): from 25 s (bands at 15 k-points) to 33 s (bands at 22 k-points) on 4 vCPUs (Intel Xeon), summing to 87 s.", "Our DFT code, r²SCAN+rVV10+SOC single point with band energies (10 atoms, 16 k-points, bands at 9 k-points): 47 s on 16 vCPUs (Intel Xeon).", "Together these used 35 vCPU-minutes."]}}